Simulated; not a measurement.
{"formula": "Sr3In2Al", "space_group": "Pnma", "property": "electric field gradients and quadrupole couplings", "method": {"name": "r²SCAN", "program": "dft", "known_error": "In our tests on 74 crystals, 83 quadrupole couplings of various elements lay typically 10% from the measured ones, and within 25% four times in five, though small ones can be far off."}, "notes": ["The gradients are for atoms at rest. Vzz is the tensor's principal value of largest size. A coupling is the size of eQVzz/h, for the isotope's tabulated quadrupole moment Q (Stone, IAEA, INDC(NDS)-0833, 2021). A site's number counts its element's sites in the structure's order.", "Spin–orbit coupling is left out, which can move the gradients at and beside In. In our tests it moved some heavy elements' by next to nothing, and Bi's in Bi₂Se₃ by over half."], "caution": "Some of these results are doubtful; see the notes after them.", "structure": {"cell": {"a": 13.533, "b": 4.651, "c": 13.589}, "sites": [["Sr", "4c", 0.0548, 0.25, 0.1237], ["Sr", "4c", 0.2064, 0.25, 0.7998], ["Sr", "4c", 0.3822, 0.25, 0.0612], ["In", "4c", 0.3038, 0.25, 0.4898], ["In", "4c", 0.4683, 0.25, 0.8147], ["Al", "4c", 0.1298, 0.25, 0.372]], "relaxed_in": "r²SCAN", "starting_structure": "a calculated one from the Alexandria database"}, "values": {"sites": {"Sr1": {"Vzz_1e21_V_per_m2": -2.11, "asymmetry": 0.26, "isotope": "87Sr", "quadrupole_coupling_size_MHz": 15.6, "highest_NQR_line_MHz": 2.58}, "Sr2": {"Vzz_1e21_V_per_m2": -4.38, "asymmetry": 0.58, "isotope": "87Sr", "quadrupole_coupling_size_MHz": 32.3, "highest_NQR_line_MHz": 5.23}, "Sr3": {"Vzz_1e21_V_per_m2": 4.88, "asymmetry": 0.39, "isotope": "87Sr", "quadrupole_coupling_size_MHz": 36.0, "highest_NQR_line_MHz": 5.93}, "In1": {"Vzz_1e21_V_per_m2": 8.9, "asymmetry": 0.99, "isotope": "115In", "quadrupole_coupling_size_MHz": 166, "highest_NQR_line_MHz": 25.4}, "In2": {"Vzz_1e21_V_per_m2": 8.24, "asymmetry": 0.51, "isotope": "115In", "quadrupole_coupling_size_MHz": 154, "highest_NQR_line_MHz": 25.1}, "Al": {"Vzz_1e21_V_per_m2": 1.75, "asymmetry": 0.46, "Vzz_axis": "at 87° to its shortest bond (to In)", "isotope": "27Al", "quadrupole_coupling_size_MHz": 6.21, "highest_NQR_line_MHz": 1.79}}}, "ground_state": {"method": "r²SCAN", "program": "dft", "energy_above_hull_meV_per_atom": 40, "magnetic_order": "none"}, "notes_on_the_results": {"notes": ["By Löwdin's projections, Al's p orbital along the axis of Vzz holds 0.78 electrons, and the two across it 0.75 each on average. These counts move charge from anions to cations, so they compare only between sites with like neighbours, and to about 0.03 electron. In our tests an imbalance of under 0.2 electron followed the gradient poorly.", "At Sr1, Sr2, Sr3, In1 and In2, a coarser mesh of k-points may change the gradient by up to a quarter, or by 0.04 × 10²¹ V/m² where it is small.", "Where the asymmetry is near 1, Vzz's sign and axis say little."]}, "run_times": {"this_property": ["r²SCAN single point with electric field gradients, 2 runs (24 atoms): 23 s (224 k-points) and 33 s (108 k-points) on 16 vCPUs.", "r²SCAN single point (24 atoms, 108 k-points): 26 s on 16 vCPUs (AMD EPYC).", "Together these used 22 vCPU-minutes."]}}